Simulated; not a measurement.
{"formula": "MgNi3Ga2", "space_group": "P6_3/mmc", "property": "relaxed structure and formation energy", "method": {"name": "r²SCAN", "program": "dft", "known_error": "On alloys and other crystals with few anions or none in our tests, it missed measured formation enthalpies by 0.05 eV per atom and volumes by 1.5% on average. Its competing phases and elements may have used any of our builds. Put on one zero, their energies agreed within 0.13 meV per atom in nine of ten, but about one magnetic run in fifty ended in another state."}, "notes": ["A learned potential took the relaxation's first steps, and DFT finished it. No distortion of lower symmetry was looked for, except any that an order of spins or orbitals brings, so the crystal may be unstable against one.", "The hull is built from a list of measured and predicted phases of these elements, in the same method. Most of those were relaxed by a learned potential and then loosely by DFT, which in a few left the potential's cell as it was.", "In our tests the cohesive energies of 22 transition metals missed by 0.4 eV per atom on average, and a compound carries its elements' errors in proportion.", "The states at the Fermi level are averaged over about 0.1 eV.", "A label such as Ni1 counts that element's sites, in the structure's order.", "The formation energy is relative to hcp Mg, ferromagnetic fcc Ni and α-Ga.", "Our list of phases has no other structure of this formula, so none was compared."], "structure": {"cell": {"a": 4.038, "c": 10.96}, "sites": [["Mg", "2b", 0, 0, 0.25], ["Ni", "2a", 0, 0, 0], ["Ni", "4f", "1/3", "2/3", 0.1293], ["Ga", "4f", "1/3", "2/3", 0.5921]], "relaxed_in": "r²SCAN", "before_relaxation": {"source": "a calculated one from the Alexandria database", "space_group": "P6_3/mmc", "cell": {"a": 4.1, "c": 10.987}, "sites": [["Mg", "2b", 0, 0, 0.25], ["Ni", "2a", 0, 0, 0], ["Ni", "4f", "1/3", "2/3", 0.1309], ["Ga", "4f", "1/3", "2/3", 0.5932]]}}, "values": {"formation_energy_eV_per_atom": -0.36, "energy_above_hull_meV_per_atom": 6, "cohesive_energy_eV_per_atom": 3.92, "band_gap_eV": 0.0, "states_at_fermi_level_per_eV_per_atom": 0.34, "unenhanced_sommerfeld_coefficient_mJ_per_K2_per_mol_of_atoms": 0.81, "density_g_per_cm3": 7.29, "volume_Å3_per_atom": 12.9, "magnetic_order": "none", "dimensions_of_bonding": 3, "is_polar": false, "nearest_neighbours_Å": {"Ni–Ga": 2.37, "Mg–Ni": 2.68}, "neighbours": {"Mg": "8 Ni (6 at 2.68 and 2 at 2.74 Å) and 6 Ga at 2.90 Å", "Ni1": "6 Ga at 2.54 Å, 6 Ni at 2.73 Å and 2 Mg at 2.74 Å", "Ni2": "4 Ga (3 at 2.37 and 1 at 2.43 Å), 4 Ni (1 at 2.65 and 3 at 2.73 Å) and 3 Mg at 2.68 Å", "Ga": "7 Ni (3 at 2.37, 1 at 2.43 and 3 at 2.54 Å) and 3 Mg at 2.90 Å"}, "shortest_distances_of_other_pairs_Å": {"Ga–Ga": 3.08}, "lowest_mixture_of_other_formulas": [{"formula": "Ni13Ga9", "space_group": "C2/m", "share_of_atoms": 0.5, "formation_energy_eV_per_atom": -0.376, "structure_is_from": "the Materials Project"}, {"formula": "Mg4Ni5Ga3", "space_group": "Amm2", "share_of_atoms": 0.455, "formation_energy_eV_per_atom": -0.355, "structure_is_from": "our own calculations"}, {"formula": "MgNiGa", "space_group": "Cmcm", "share_of_atoms": 0.045, "formation_energy_eV_per_atom": -0.383, "structure_is_from": "our own calculations"}], "energy_above_that_mixture_meV_per_atom": 6}, "notes_on_the_results": {"notes": ["The relaxed crystal is itself among the listed phases, one from Alexandria.", "No lower state came from starting with parallel spins."]}, "run_times": {"relaxation_and_ground_state": ["The learned potential PET-OMat, first guess at the structure, which DFT may not use (12 atoms): 7 s on 4 vCPUs (Intel Xeon).", "r²SCAN single point, 5 runs (12 atoms): from 7 s (108 k-points, spin-polarised) to 26 s (324 k-points, spin-polarised, light settings) on 4 vCPUs, summing to 57 s.", "r²SCAN relaxation, 2 runs (12 atoms): 15 s (324 k-points, 6 steps) and 55 s (720 k-points, 4 steps) on 4 vCPUs.", "r²SCAN single point with band energies (12 atoms, 400 k-points, bands at 128 k-points): 12 s on 16 vCPUs (AMD EPYC).", "Together these used 12 vCPU-minutes."]}}